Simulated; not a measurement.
{"formula": "LiIrSn4", "space_group": "I4/mcm", "property": "orbital make-up of the electronic states", "method": {"name": "r²SCAN, with Löwdin's projections of the states", "program": "our DFT code", "known_error": "In our tests on 61 crystals, our DFT code and VASP agreed within 0.05 eV on a centre and 1 point on a share nine times in ten, but another choice of orbitals often changes a share by 10 to 60% of itself, and typically moves a centre by 0.1 eV, or by 0.3 for an early metal's d and 0.7 for a metal's p."}, "notes": ["Our DFT code projects the states on free atoms' orbitals, made orthogonal by Löwdin's method, and our own script averages over energy, so counts and shares are approximate.", "A shell's centre is the mean energy of the middle 80% of its filled states, over all its element's atoms, and its marks are the means around their 10% and 90% points. Its count includes its share of the bonds, so a formally empty shell has one too.", "Energies are from the Fermi level, and states are counted down to −12 eV, or −17 for Sn 5s and Sn 5p. A shell may have gaps between its marks, so its centre is a mean and needn't be a level. Weight in a distant band can pull a mark far out, and the centre too.", "Densities of states are of both spins, and are converged to about 5%, except beside narrow peaks and in dips. Those at the Fermi level are averaged over about 0.1 eV, so beside a steep edge they take in its tail.", "The rest of the states lies in shells that aren't named, such as most elements' outer s, or in no orbital, as between the atoms. Most metals' empty p shells aren't projected on, so their neighbours' counts and shares take in part of that weight.", "These states are calculated without spin–orbit coupling, which would split Ir 5d and Sn 5p."], "structure": {"cell": {"a": 6.62, "c": 11.399}, "sites": [["Li", "4c", 0, 0, 0], ["Ir", "4a", 0, 0, 0.25], ["Sn", "16l", 0.1578, 0.6578, 0.135]], "relaxed_in": "r²SCAN", "starting_structure": "a measured one from the Crystallography Open Database"}, "values": {"filled_shells": {"Ir 5d": {"electrons_per_atom": 8.2, "centre_eV": -3.37, "lower_mark_eV": -5.4, "upper_mark_eV": -1.8}, "Sn 5s": {"electrons_per_atom": 1.5, "centre_eV": -7.54, "lower_mark_eV": -10.7, "upper_mark_eV": -2.7}, "Sn 5p": {"electrons_per_atom": 2.6, "centre_eV": -3.77, "lower_mark_eV": -8.6, "upper_mark_eV": -1.1}}, "states_at_the_fermi_level_per_eV_per_atom": 0.2, "mean_states_per_eV_per_atom_in_ranges_from_the_fermi_level": {"−1.5 to 0 eV": 0.3, "−0.3 to 0 eV": 0.14, "0 to 0.3 eV": 0.23, "0 to 1.5 eV": 0.39}, "shares_at_the_fermi_level_percent": {"Sn 5p": 41, "Ir 5d": 30, "Sn 5s": 25, "the rest": 4}, "states_at_the_fermi_level_per_eV_per_atom_of_its_element": {"Ir 5d": 0.37, "Sn 5s": 0.076, "Sn 5p": 0.12}}, "ground_state": {"method": "r²SCAN", "program": "our DFT code", "energy_above_hull_meV_per_atom": 0, "magnetic_order": "none"}, "notes_on_the_results": {"notes": ["Within 1.5 eV of the Fermi level the density of states, per eV and atom and averaged over about 0.1 eV, is highest (0.54) at +1.45 eV. Within 1.5 eV of the Fermi level it is lowest (0.13) at −0.20 eV."]}, "run_times": {"this_property": ["Our DFT code, r²SCAN single point with density of states (12 atoms, 6×6×6 k-mesh, 12×12×12 k-mesh for the density of states): 20 s on 16 vCPUs (AMD EPYC)."]}}